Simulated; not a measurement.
{"material": "amorphous Hf₃₈Al₃₆Zr₂₆ oxide", "family": "amorphous high-κ oxides", "design": {"base": "Zr", "second": "Hf", "second_percent": 38, "third": "Al", "third_percent": 36, "fourth": null, "fourth_percent": 0, "nitrogen": 0}, "nominal_atomic_percent": {"Al": 12.77, "Hf": 13.48, "O": 64.54, "Zr": 9.22}, "method": "One cell of this glass, which learned potentials quenched from the melt and DFT then relaxed. One cell's values scatter about the glass's. Springs kept the hot anions from pairing. So fast a quench leaves more disorder than a real glass has, and the composition may really crystallise or unmix. VASP then calculated the cells in r²SCAN+rVV10 at one k-point, without spin. A cell counts as relaxed if no force is over 0.15 eV/Å. A learned potential proposes how the ions follow a strain or a field, and directions in which it slides are pinned. That can leave one cell's modulus a fifth too high. The moduli are Voigt's averages, an upper bound. Neighbours are counted within 1.32 times the cation's usual distance to its three nearest anions, and their means are over the cations. The mean bond length averages each kind of bond's median. The formation energy is from the elements' crystals and molecules, whose runs had their own cutoff and k-meshes, with no correction. The electrons' responses are plain r²SCAN's. The spectrum is of independent electrons on a finer mesh, with the empty bands raised by HSE06's shift. Tauc's line is fitted where α is 30,000 to 200,000 per cm, and no gap is given where it ends well below the cells' lowest transitions. The index is at 633 nm, from ε∞ in a finite field, with that spectrum's dispersion.", "check_against_measurements": {"summary": "Against measurements on dense films and bulk glasses of oxides and oxynitrides, this method's mean error, and its root-mean-square error in a change, were: density 1% low and 5% (45 cases); Young's modulus 18% low and 21% (29 cases); index 1% high and 3% (34 cases); dielectric constant κ 3% low and 37% (76 cases); Tauc gap 13% low and 23% (31 cases, and 1 with no value). Over amorphous materials of all sorts, they were 1% high and 2% for 50 bond lengths, and 1% high and 13% for 53 coordination numbers. No formation energy or thermal conductivity was compared.", "properties": {"density": {"bar": "met", "least_change_taken_as_resolved": "12%"}, "Young's modulus": {"bar": "missed, with an error in a change of 21% (23% among films), against a bar of 11% and 64% for predicting no change", "least_change_taken_as_resolved": "26%"}, "refractive index": {"bar": "missed, with an error in a change of 4.1% among films, against a bar of 3.5% and 19% for predicting no change", "least_change_taken_as_resolved": "7%"}, "dielectric constant κ": {"bar": "missed, with an error in a change of 37% (45% among films), against a bar of 15% and 90% for predicting no change", "least_change_taken_as_resolved": "57%"}, "Tauc gap": {"bar": "missed, with an error in a change of 23%, against a bar of 9% and 39% for predicting no change", "least_change_taken_as_resolved": "26%"}, "mean bond length": {"bar": "missed, with an error in a change of 2.7% among films, against a bar of 2% and 22% for predicting no change", "least_change_taken_as_resolved": "4%"}, "mean coordination number": {"bar": "missed, with an error in a change of 13% (15% among films), against a bar of 10% and 69% for predicting no change", "least_change_taken_as_resolved": "17%"}}}, "atoms_in_the_cell": {"Al": 12, "Hf": 13, "O": 62, "Zr": 9}, "density_g_per_cm3": 6.475, "youngs_modulus_gpa": 128.553, "mean_coordination": 5.676, "mean_bond_length_angstrom": 2.024, "formation_energy_ev_per_atom": -3.53, "static_dielectric_constant": 18.207, "refractive_index": 1.996, "tauc_gap_ev": 5.365, "bulk_modulus_gpa": 120.283, "shear_modulus_gpa": 48.625, "electronic_dielectric_constant": 3.876, "hse06_gap_between_levels_at_gamma_ev": 5.358, "failures": [], "structure_from_the_learned_potential": {"cubic_cell_side_angstrom": 10.461, "positions_angstrom": {"Al": [[5.877, 5.757, 8.003], [7.078, 5.381, 4.851], [6.166, 8.095, 9.312], [9.876, 4.182, 3.374], [2.161, 4.869, 4.446], [10.168, 10.052, 0.247], [0.783, 1.493, 9.255], [3.539, 4.684, 9.081], [0.791, 5.272, 8.03], [0.666, 7.854, 8.96], [4.655, 0.17, 1.897], [7.753, 0.388, 5.291]], "Hf": [[3.14, 7.395, 6.769], [3.712, 2.532, 3.646], [7.511, 8.165, 6.031], [0.148, 9.846, 6.386], [10.184, 7.227, 4.554], [4.238, 10.254, 5.861], [1.912, 3.874, 1.013], [5.368, 2.382, 10.241], [6.875, 2.939, 2.976], [2.21, 2.202, 6.821], [6.661, 5.73, 1.136], [2.392, 9.297, 3.506], [9.808, 6.565, 0.897]], "O": [[1.191, 8.509, 5.117], [2.184, 4.148, 8.022], [7.472, 1.922, 6.275], [10.128, 4.606, 6.909], [2.698, 7.336, 2.82], [2.188, 2.477, 2.336], [6.47, 3.743, 0.963], [8.283, 9.196, 4.335], [5.146, 1.972, 2.172], [2.035, 0.395, 5.892], [2.528, 3.32, 5.15], [8.29, 4.027, 4.455], [5.954, 6.927, 4.99], [2.115, 8.188, 9.913], [0.492, 3.008, 10.244], [4.477, 0.631, 0.145], [1.315, 0.281, 0.076], [7.24, 9.412, 9.581], [7.887, 7.301, 1.444], [9.976, 8.364, 10.302], [0.289, 1.844, 7.43], [0.323, 4.948, 1.877], [0.072, 2.871, 4.361], [8.533, 5.087, 0.384], [3.365, 4.668, 3.102], [5.842, 1.515, 8.398], [0.776, 9.486, 8.181], [8.339, 6.576, 4.918], [1.397, 6.896, 7.504], [10.088, 7.654, 2.636], [5.084, 6.838, 1.79], [7.676, 1.182, 3.633], [3.541, 3.314, 10.348], [7.313, 1.645, 0.084], [0.501, 5.409, 4.345], [8.987, 2.973, 2.197], [3.788, 8.476, 4.955], [9.568, 0.838, 5.293], [2.834, 5.607, 0.078], [9.187, 10.433, 1.651], [0.206, 6.113, 9.49], [3.257, 9.483, 1.628], [3.825, 0.415, 3.775], [0.867, 10.445, 3.191], [4.109, 6.159, 8.0], [6.551, 4.869, 6.549], [9.557, 0.854, 9.584], [4.199, 1.782, 6.372], [6.463, 7.498, 7.628], [9.568, 8.029, 6.406], [6.035, 9.633, 2.239], [6.369, 5.105, 3.182], [2.518, 1.345, 8.624], [5.554, 3.046, 4.577], [5.238, 4.028, 8.594], [3.695, 9.253, 7.538], [6.239, 6.309, 9.716], [8.411, 2.969, 8.425], [4.608, 8.484, 9.981], [8.33, 10.016, 6.974], [6.188, 9.941, 5.679], [3.151, 5.998, 5.322]], "Zr": [[5.84, 2.901, 6.806], [4.467, 6.509, 3.727], [9.86, 1.253, 3.298], [7.684, 0.614, 8.664], [7.854, 9.123, 2.372], [9.335, 2.955, 6.325], [3.055, 10.016, 9.579], [3.386, 7.442, 0.827], [8.758, 3.073, 10.391]]}}, "structure_relaxed_by_dft": {"cubic_cell_side_angstrom": 10.456, "positions_angstrom": {"Al": [[5.867, 5.759, 7.987], [7.082, 5.383, 4.847], [6.151, 8.087, 9.312], [9.873, 4.183, 3.38], [2.157, 4.86, 4.435], [10.16, 10.053, 0.251], [0.788, 1.491, 9.244], [3.539, 4.685, 9.073], [0.789, 5.264, 8.033], [0.658, 7.849, 8.954], [4.634, 0.179, 1.9], [7.753, 0.389, 5.287]], "Hf": [[3.117, 7.403, 6.744], [3.711, 2.531, 3.649], [7.512, 8.167, 6.029], [0.171, 9.858, 6.386], [10.192, 7.23, 4.566], [4.24, 10.251, 5.859], [1.911, 3.866, 1.012], [5.36, 2.383, 10.234], [6.877, 2.937, 2.961], [2.212, 2.208, 6.824], [6.659, 5.73, 1.136], [2.395, 9.281, 3.51], [9.807, 6.574, 0.904]], "O": [[1.237, 8.473, 5.152], [2.183, 4.135, 8.012], [7.467, 1.925, 6.254], [10.126, 4.603, 6.908], [2.688, 7.323, 2.822], [2.178, 2.461, 2.333], [6.473, 3.737, 0.953], [8.266, 9.195, 4.326], [5.14, 1.98, 2.164], [2.052, 0.387, 5.881], [2.539, 3.321, 5.151], [8.293, 4.024, 4.463], [5.958, 6.922, 4.99], [2.098, 8.178, 9.926], [0.49, 3.016, 10.218], [4.469, 0.634, 0.147], [1.31, 0.288, 0.08], [7.237, 9.393, 9.598], [7.886, 7.301, 1.458], [9.961, 8.367, 10.293], [0.289, 1.822, 7.414], [0.324, 4.941, 1.883], [0.083, 2.872, 4.363], [8.531, 5.091, 0.401], [3.36, 4.655, 3.088], [5.848, 1.512, 8.389], [0.795, 9.483, 8.183], [8.349, 6.573, 4.932], [1.389, 6.886, 7.509], [10.102, 7.652, 2.64], [5.083, 6.836, 1.796], [7.678, 1.186, 3.63], [3.536, 3.31, 10.34], [7.311, 1.64, 0.08], [0.501, 5.405, 4.347], [8.981, 2.983, 2.194], [3.804, 8.471, 4.943], [9.565, 0.83, 5.286], [2.833, 5.602, 0.072], [9.182, 10.441, 1.65], [0.203, 6.105, 9.491], [3.244, 9.483, 1.627], [3.821, 0.417, 3.765], [0.851, 10.404, 3.218], [4.093, 6.154, 7.976], [6.55, 4.868, 6.54], [9.552, 0.857, 9.576], [4.197, 1.781, 6.369], [6.453, 7.501, 7.627], [9.577, 8.048, 6.401], [6.012, 9.639, 2.25], [6.397, 5.097, 3.173], [2.522, 1.338, 8.615], [5.552, 3.053, 4.571], [5.229, 4.028, 8.585], [3.697, 9.244, 7.53], [6.212, 6.3, 9.711], [8.396, 2.975, 8.405], [4.596, 8.483, 9.977], [8.315, 10.016, 6.968], [6.188, 9.937, 5.672], [3.146, 5.987, 5.314]], "Zr": [[5.843, 2.903, 6.798], [4.462, 6.508, 3.729], [9.866, 1.253, 3.296], [7.68, 0.598, 8.671], [7.836, 9.136, 2.36], [9.318, 2.959, 6.312], [3.047, 10.001, 9.578], [3.38, 7.435, 0.832], [8.749, 3.081, 10.377]]}}, "run_times": ["melt and quench on the learned potential PET-MAD-S 1.6 (with VASP's single points, to correct its pressure), 6 runs (96 to 104 atoms): 3,012 to 6,891 s each on 4 vCPUs (AMD EPYC, Intel Xeon).", "r²SCAN+rVV10 relaxation in VASP, 6 runs (96 to 104 atoms): 223 to 535 s each on 16 vCPUs (AMD EPYC, Intel Xeon).", "r²SCAN response to a field in VASP, 4 runs (96 to 104 atoms): 788 to 1,906 s each on 16 vCPUs (AMD EPYC).", "r²SCAN+rVV10 force constants in VASP, 4 runs (96 to 104 atoms): 300 to 639 s each on 16 vCPUs (AMD EPYC).", "r²SCAN+rVV10 elastic constants in VASP, 6 runs (96 to 104 atoms): 553 to 1,159 s each on 16 vCPUs (AMD EPYC, Intel Xeon).", "HSE06 levels in VASP, 4 runs (96 to 104 atoms): 114 to 300 s each on 16 vCPUs (AMD EPYC, Intel Xeon).", "r²SCAN optical spectrum in VASP, 4 runs (96 to 104 atoms): 353 to 819 s each on 16 vCPUs (AMD EPYC)."]}